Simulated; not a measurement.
{"formula": "Ti3Al", "space_group": "P6_3/mmc", "property": "Bader charges", "method": {"name": "r²SCAN, with Bader's analysis of the density", "program": "our DFT code", "known_error": "In our tests on over 100 crystals, our DFT code's and VASP's mean charges of an element differed by 0.01 e in the median, and by about 0.3 e at most, in perchlorates, where our DFT code's match a calculation with all the electrons."}, "notes": ["A Bader charge is not an oxidation state: in a salt it's usually smaller, and in an alloy it also counts how the atoms share the space.", "Our own script averages the atoms' charges, and gives any maximum of the density on a bond between two like atoms of a non-metal or metalloid to those atoms.", "Electrons between the atoms, as in an electride, count as an atom's unless the density has a maximum there."], "caution": "The crystal's structure or ground state is in some doubt; see the notes after the results.", "values": {"mean_charges_e": {"Ti": 0.45, "Al": -1.36}, "mean_basin_volumes_Å3": {"Ti": 14.7, "Al": 22.0}}, "structure": {"cell": {"a": 5.747, "c": 4.631}, "sites": [["Ti", "6h", 0.8298, 0.6596, 0.25], ["Al", "2c", "1/3", "2/3", 0.25]], "relaxed_in": "r²SCAN", "starting_structure": "a calculated one from the Materials Project"}, "ground_state": {"method": "r²SCAN", "program": "our DFT code", "energy_above_hull_meV_per_atom": 0, "magnetic_order": "none"}, "notes_on_the_results": {"notes": ["The remaining notes are on the crystal's structure and ground state.", "Learned potentials relaxed some other structures of this formula and put them higher, and DFT didn't calculate them, so one may still be lower."]}, "run_times": {"this_property": ["Our DFT code, r²SCAN single point with Bader charges (8 atoms, 891 k-points): 19 s on 4 vCPUs (AMD EPYC)."]}}